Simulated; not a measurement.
{"material": "rutile TiO₂ with 2 Y for Ti and 1 O vacancy in 8 formula units, in the lowest arrangement found, as a (110) film at 0% biaxial strain", "wanted": "its permittivity, soft modes and gap, as a capacitor's dielectric", "series": ["rutile TiO₂ with 2 M for Ti and 1 O vacancy in 8 formula units, in the lowest arrangement found, as a (110) film at 0% biaxial strain: M changes", "rutile TiO₂ with 2 Y for Ti and 1 O vacancy in 8 formula units, in the lowest arrangement found, as a (110) film under biaxial strain: the strain changes", "rutile TiO₂ with 2 Y for Ti and 1 O vacancy in 8 formula units, in the lowest arrangement found, as a (hkl) film at 0% biaxial strain: the film's plane changes"], "method": "Plane-wave PAW DFT in VASP 6.6.1 (a patched build, r10), at 0 K and without spin, in a neutral periodic cell, Ti₆Y₂O₁₅. It has a cutoff of 600 eV, mostly the GW potentials, a correction for Pulay stress, and 16 k-points, moved a quarter of a step off Γ. The learned potential PET-MAD relaxed all 16 distinct arrangements of the added and missing atoms, and the film keeps the stress-free cell's. It then searched for distortions from 33 shaken starts, and PBEsol relaxed its lowest minimum. The arrangements had two searches, of which the second and longer favoured symmetric ones, and replaced the first only if PBEsol put it 3 meV per formula unit lower. As the cell repeats, its added Y atoms form endless sheets of sites under 4.7 Å apart. Each functional relaxed the atoms and the lattice itself, and went on downhill wherever a vibration at Γ was unstable, alone or with a strain, whose stiffness was taken from the learned potential. So only distortions with this cell's period were tried. The film is a bulk cell with no surfaces, which can stretch and shear out of its plane. Its strain is counted from the stress-free cell's lattice in the same functional, with the shear that its dopants' order gives it, and is positive in tension. Force constants are by central differences: along all 66 directions in PBEsol, and along the soft and polar ones (12 in r²SCAN+rVV10 and 12 in the LDA) in the others, with PBEsol's between the rest. Optical permittivities and Born charges are by perturbation theory, which VASP doesn't have for meta-GGAs. So each permittivity that is labelled r²SCAN+rVV10 has that functional's structure and forces, but PBEsol's optical part and Born charges on that structure. For fields of 1 MV/cm, the atoms are relaxed at fixed strain under the field's forces on their zero-field Born charges, with the symmetry that the field leaves. Gaps are on a finer mesh through Γ. A hybrid's is for the r²SCAN+rVV10 structure, as PBEsol's gap there plus the hybrid's change from it on a coarse mesh. The dielectric-dependent hybrid is PBE0 with its share of exact exchange set to 1 over PBEsol's mean optical permittivity there.", "definitions": "Permittivities are relative and at fixed strain, for one domain with classical ions at 0 K, and have no part from moving walls, hopping defects or carriers. a, b and c are the conventional axes of the ideal rutile structure, as this cell deforms them. Where it shears them, values along a, b and c are along the three perpendicular directions that lie nearest to them. A mean is a third of the trace. A numerical range is for every force constant being 0.1 eV/Å² stiffer or softer, and a permittivity is given as over a value where a direction that carries a dipole is too flat to resolve. The permittivity between two fields is the change in electric displacement over the change in field, each applied to the relaxed cell. An axis's soft mode is the lowest transverse vibration that gives at least a tenth of the ions' permittivity along it, or else the one that gives most. Where several give about a tenth, a slight change in the forces can change which that is. Even with no strain, a film's plane can split equal vibrations, and so their share. A negative frequency is an imaginary one. A polar distortion is one that allows a polarisation which the ions on their ideal sites wouldn't, and may be only a dopant's off-centring. Shifts are from the nearest ideal sites, less the anions' mean shift. Their polarisation has no part from the electrons, and includes that of the atoms that move around a dopant or vacancy, which isn't ferroelectricity. Space groups hold within 0.012 Å, and coordinations are Hoppe's effective ones. A cell's framework is the bonds of the cations on Ti's sites, up to 1.3 times each one's mean length. The cell counts as its phase while it keeps most of the ideal framework's bonds, gains few others, and keeps roughly its shape, so it may be tilted, distorted, or rebuilt around a dopant.", "known_errors": ["Against measurements, where the first method is judged by marks that were set beforehand. In these checks alone, a cell with any polar distortion counts as having a 1/ε of 0, since none of the measured crystals is ferroelectric.", "1/ε of rutile, anatase, SnO₂ and GeO₂ at room temperature, in r²SCAN+rVV10, PBEsol and the LDA: 7 values are off by a mean 27%, 31% and 21%, or with signs −23%, −31% and −19% (mark 20%). That misses.", "1/ε of rutile, titanates and BaZrO₃ under 50 K, in r²SCAN+rVV10, PBEsol and the LDA: 6 values are off by a mean 32%, 49% and 31%, or with signs −27%, −49% and −2.7% (mark 20%). That misses.", "1/ε between undoped oxides or their axes, in r²SCAN+rVV10, PBEsol and the LDA: 20 changes are off by 23%, 24% and 26% of their mean size (mark 50%); the sign is right in 20, 20 and 20 of 20 (mark 80%). That passes. Scored again afterwards, with each polar cell's own permittivity: 20 changes are off by 24%, 26% and 26% of their mean size; the sign is right in 20, 19 and 20 of 20.", "1/ε with doping or alloying, in rutile, perovskites and MgO, where Al in rutile has only a sign, in r²SCAN+rVV10, PBEsol and the LDA: 7 changes are off by 132%, 122% and 136% of their mean size (mark 50%); the sign is right in 8, 5 and 7 of 10 (mark 80%). That misses. Scored again afterwards, with each polar cell's own permittivity: 7 changes are off by 62%, 72% and 63% of their mean size; the sign is right in 8, 6 and 7 of 10.", "Anatase's soft mode under strain, with no measurement on strained rutile, in r²SCAN+rVV10, PBEsol and the LDA: 3 changes are off by 113%, 121% and 62% of their mean size (mark 50%); the sign is right in 3, 3 and 3 of 3 (mark 100%). That misses.", "SrTiO₃'s permittivity between ±1 MV/cm at room temperature, from a fit that is probably extrapolated, and which of two directions in rutile a field lowers more, in r²SCAN+rVV10, PBEsol and the LDA: 1 value is off by 39%, 54% and 17%, or with signs 39%, 54% and 17% (mark 30%); the sign is right in 1, 1 and 1 of 1 (mark 100%). That misses.", "Undoped oxides' soft modes at room temperature, in r²SCAN+rVV10, PBEsol and the LDA: 11 values are off by a mean 17%, 27% and 15%, or with signs −14%, −27% and −9% (mark 15%). That misses.", "Lattice constants from rutile to RuO₂, IrO₂ and SnO₂, in r²SCAN+rVV10, PBEsol and the LDA: 6 changes are off by 10%, 17% and 16% of their mean size (mark 20%); the sign is right in 6, 6 and 6 of 6 (mark 100%). That passes.", "Undoped oxides' lattice constants at room temperature, in r²SCAN+rVV10, PBEsol and the LDA: 12 values are off by a mean 0.2%, 0.3% and 1.2%, or with signs −0.2%, −0.3% and −1.2% (mark 0.5%). That passes.", "Undoped oxides' optical permittivity, which for the first method is PBEsol's on its structure, in r²SCAN+rVV10, PBEsol and the LDA: 7 values are off by a mean 15%, 16% and 15%, or with signs 15%, 16% and 15% (mark 10%). That misses.", "Undoped oxides' gaps, mostly optical ones, in HSE06, the dielectric-dependent hybrid, r²SCAN+rVV10, PBEsol and the LDA: 18 values are off by a mean 8%, 6%, 29%, 42% and 40%, or with signs −2.6%, 3.0%, −29%, −42% and −40% (mark 10%); 11 changes are off by 38%, 20%, 38%, 48% and 43% of their mean size (mark 50%); the sign is right in 10, 11, 10, 9 and 10 of 11 (mark 80%). That passes.", "Undoped rutile TiO₂ is much too soft here. Its permittivity in r²SCAN+rVV10 is about 270 along a and 440 along c, against a measured 90 and 167 at room temperature, and 115 and 251 at 4 K (Samara and Peercy). So it probably turns polar too readily with strain or dopants. In PBEsol even the stress-free crystal distorts, by its vibration at (½, ½, ¼), which the real one doesn't.", "A ferroelectric cell's permittivity is that of one frozen domain. So a dopant or strain that makes it more polar can lower it here, and yet raise it at room temperature, by bringing the Curie point nearer. No such permittivity has a check against measurements.", "A finer k-mesh moved a soft mode's force constant by up to 0.1 eV/Å² in rutile, anatase and SrTiO₃, which is about 3% of a permittivity of 100, and 30% of one of 1,000. Equivalent axes can differ by as much. Four cases were repeated whole on finer meshes, which moved their gaps by under 1%.", "In the first 63 repeats in Quantum ESPRESSO, with other potentials, PBEsol's 1/ε differed by a median 3%. Soft crystals differed more: KTaO₃'s permittivity was about 330 here and 2,500 there, and BaO's 109 and 75.", "A doped cell is one arrangement, and not an average over them. So the arrangement, and the cell's shape, can decide the sign of a change, and of a trend with the share.", "The learned potential slightly favours polar forms. Of the first 135 cells that were searched again from another seed, two ended lower, by 1 and 4 meV per formula unit. "], "static_permittivity_normal_to_the_film": {"r²SCAN+rVV10": 13.6, "PBEsol": 14.1, "LDA": 13.9}, "static_permittivity_along_a_b_c": {"r²SCAN+rVV10": [29.3, 29.3, 44.5], "PBEsol": [30.3, 30.3, 45.4], "LDA": [28.9, 28.9, 39.6]}, "mean_static_permittivity": {"r²SCAN+rVV10": 34.4, "PBEsol": 35.3, "LDA": 32.5}, "principal_static_permittivities": {"r²SCAN+rVV10": [13.6, 44.5, 45.1], "PBEsol": [14.1, 45.4, 46.4], "LDA": [13.9, 39.6, 43.8]}, "optical_permittivity_along_a_b_c": {"PBEsol on the r²SCAN+rVV10 structure": [5.34, 5.34, 5.91], "PBEsol": [5.31, 5.31, 5.9], "LDA": [5.41, 5.41, 6.0]}, "normal to the film": {"static_permittivity's_numerical_range": {"r²SCAN+rVV10": [13.5, 13.7], "PBEsol": [14.0, 14.3], "LDA": [13.8, 14.1]}, "permittivity_between_fields_of_±1_MV_per_cm": {"r²SCAN+rVV10": 13.6, "PBEsol": 14.1, "LDA": 13.9}, "polarisation_gained_in_each_field_uC_per_cm2": {"r²SCAN+rVV10": [1.12, 1.12], "PBEsol": [1.16, 1.16], "LDA": [1.15, 1.15]}, "energy_stored_in_each_field_J_per_cm3": {"r²SCAN+rVV10": [0.56, 0.56], "PBEsol": [0.58, 0.58], "LDA": [0.57, 0.57]}}, "soft_mode_along_a_b_c_per_cm": {"r²SCAN+rVV10": [251, 251, 123], "PBEsol": [244, 244, 120], "LDA": [251, 251, 131]}, "its_share_of_the_ions'_permittivity": {"r²SCAN+rVV10": [0.29, 0.29, 0.27], "PBEsol": [0.32, 0.32, 0.27], "LDA": [0.3, 0.3, 0.21]}, "the_cell's_lowest_and_highest_optical_vibration_per_cm": {"PBEsol": [48, 809]}, "gap_eV": {"r²SCAN+rVV10": 2.96, "PBEsol": 2.57, "LDA": 2.54, "HSE06": 4.18, "dielectric-dependent hybrid": 4.26}, "dielectric-dependent_hybrid's_share_of_exact_exchange": 0.181, "space_group": {"r²SCAN+rVV10": "Imm2, whose arrangement is itself polar", "PBEsol": "Imm2, whose arrangement is itself polar", "LDA": "Imm2, whose arrangement is itself polar"}, "a_b_c_A": {"r²SCAN+rVV10": [4.746, 4.746, 3.143], "PBEsol": [4.757, 4.757, 3.126], "LDA": [4.704, 4.704, 3.105]}, "angles_deg": {"r²SCAN+rVV10": [90.0, 90.0, 83.9], "PBEsol": [90.0, 90.0, 83.7], "LDA": [90.0, 90.0, 84.1]}, "volume_per_formula_unit_A3": {"r²SCAN+rVV10": 35.2, "PBEsol": 35.16, "LDA": 34.18}, "mean_polar_shift_of_Ti_along_a_b_c_A": {"r²SCAN+rVV10": [0.082, 0.082, 0.0], "PBEsol": [0.083, 0.083, 0.0], "LDA": [0.076, 0.076, 0.0]}, "polarisation_of_the_ions'_shifts_by_formal_charges_uC_per_cm2": {"r²SCAN+rVV10": 10.5, "PBEsol": 10.3, "LDA": 9.7}, "as_a_film": {"normal_along_a_b_c": [0.71, 0.71, 0.0], "mean_stress_in_the_plane_GPa": {"r²SCAN+rVV10": 0.0, "PBEsol": 0.0, "LDA": 0.0}, "energy_over_the_stress-free_cell_meV_per_formula_unit": {"r²SCAN+rVV10": 0.0, "PBEsol": 0.0, "LDA": 0.0}}, "what_explains_them_in_r²SCAN+rVV10": {"by_element": {"Ti": {"mean_bond_A": 1.905, "shortest_bond_A": 1.763, "coordination": 4.9, "largest_shift_A": 0.45, "mean_PBEsol_born_charge_along_a_b_c_e": [5.16, 5.16, 5.91]}, "Y": {"mean_bond_A": 2.239, "shortest_bond_A": 2.201, "coordination": 5.9, "largest_shift_A": 0.16, "mean_PBEsol_born_charge_along_a_b_c_e": [4.06, 4.06, 4.74]}, "O": {"largest_shift_A": 0.26, "mean_PBEsol_born_charge_along_a_b_c_e": [-2.6, -2.6, -2.99]}}, "framework's_bonds": {"ideal": 45, "lost": 1, "new": 0}, "cations_on_the_sites_beside_each_anion_vacancy": ["Ti Ti Ti"], "valence_edge": {"over_the_mean_potential_at_the_oxygen_cores_eV": 122.43, "elements'_shares": {"O": 0.99}}, "conduction_edge": {"over_the_mean_potential_at_the_oxygen_cores_eV": 125.39, "elements'_shares": {"Ti": 0.93, "O": 0.06}}}, "changes": {"from": "rutile TiO₂ with 2 Y for Ti and 1 O vacancy in 8 formula units, in the lowest arrangement found, stress-free", "1000 over the mean static permittivity": {"r²SCAN+rVV10": 0.0, "PBEsol": 0.0, "LDA": 0.0, "methods_agree_on_the_sign": "too close to tell"}, "the gap, in eV": {"r²SCAN+rVV10": 0.0, "PBEsol": 0.0, "LDA": 0.0, "HSE06": 0.0, "dielectric-dependent hybrid": 0.0, "methods_agree_on_the_sign": "too close to tell"}}, "a_further_search": "A search three times as long as the first, from another seed, ended no more than 0.5 meV per formula unit lower in PBEsol.", "r²SCAN+rVV10_structure": {"cell_A": [[4.993, 4.993, 0.0], [4.487, -4.486, 0.0], [-4.74, -0.253, -6.285]], "fractional_positions": {"Ti": "0.3597 0.8927 0.7855; 0.0742 0.6073 0.2145; 0.8816 0.3658 0.7315; 0.3065 0.2500 0.5000; 0.6500 0.1342 0.2685; 0.8120 0.7500 0.5000", "Y": "0.9757 0.0001 0.0003; 0.4755 0.4999 0.9997", "O": "0.3734 0.1452 0.7177; 0.3734 0.5725 0.7177; 0.0691 0.7500 0.5000; 0.1557 0.3548 0.2823; 0.1557 0.9275 0.2823; 0.1530 0.4936 0.9873; 0.8504 0.0574 0.7148; 0.8504 0.6575 0.7148; 0.5600 0.2500 0.5000; 0.9310 0.2500 0.5000; 0.6356 0.4426 0.2852; 0.3049 0.9996 0.9993; 0.6657 0.0064 0.0127; 0.6356 0.8425 0.2852; 0.8056 0.5004 0.0007"}}, "notes_on_the_results": {"doubts": ["The dopants have one of several orientations to the film, the same at every strain. In the stress-free cell, PBEsol's permittivity is 14.1 normal to this plane, and 14.1 to 46.4 over the planes that are equivalent without dopants or distortions."]}, "run_times": ["a search with the learned potential PET-MAD, 3 runs (23 atoms): 67 to 112 s each on 16 vCPUs (AMD EPYC).", "a search with the learned potential PET-MAD (23 atoms): 186 s on 32 vCPUs (AMD EPYC).", "PBEsol relaxation in VASP, 5 runs (23 atoms): 165 to 359 s each on 16 vCPUs (AMD EPYC, Intel Xeon).", "PBEsol forces on displaced atoms in VASP, 8 runs (23 atoms): 904 to 1,573 s each on 16 vCPUs (AMD EPYC, Intel Xeon).", "r²SCAN+rVV10 relaxation in VASP, 2 runs (23 atoms): 1,190 to 1,218 s each on 16 vCPUs (AMD EPYC).", "PBEsol permittivity and Born charges by perturbation theory in VASP, 3 runs (23 atoms): 1,111 to 1,620 s each on 16 vCPUs (AMD EPYC).", "r²SCAN+rVV10 forces on displaced atoms in VASP, 8 runs (23 atoms): 753 to 967 s each on 16 vCPUs (AMD EPYC, Intel Xeon).", "r²SCAN+rVV10 relaxation under constant forces in VASP, 2 runs (23 atoms): 665 to 1,553 s each on 16 vCPUs (AMD EPYC).", "r²SCAN+rVV10 levels on a fine mesh in VASP (23 atoms): 620 s on 16 vCPUs (AMD EPYC).", "PBEsol relaxation under constant forces in VASP, 2 runs (23 atoms): 157 to 288 s each on 16 vCPUs (AMD EPYC, Intel Xeon).", "PBEsol levels on a fine mesh in VASP, 3 runs (23 atoms): 405 to 491 s each on 16 vCPUs (AMD EPYC).", "LDA relaxation in VASP, 2 runs (23 atoms): 249 to 347 s each on 16 vCPUs (AMD EPYC).", "LDA forces on displaced atoms in VASP, 2 runs (23 atoms): 915 to 944 s each on 16 vCPUs (AMD EPYC).", "LDA permittivity and Born charges by perturbation theory in VASP (23 atoms): 1,136 s on 16 vCPUs (AMD EPYC).", "LDA relaxation under constant forces in VASP, 2 runs (23 atoms): 270 to 301 s each on 16 vCPUs (AMD EPYC).", "LDA levels on a fine mesh in VASP (23 atoms): 285 s on 16 vCPUs (AMD EPYC).", "HSE06 single point in VASP, 2 runs (23 atoms): 759 to 970 s each on 32 vCPUs (AMD EPYC).", "dielectric-dependent hybrid single point in VASP (23 atoms): 723 s on 32 vCPUs (AMD EPYC)."]}